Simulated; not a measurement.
{"defect": "a vacancy of O", "place": "0.5 Å into the amorphous La₂O₃ from interface 1, amorphous La₂O₃ under amorphous HfO₂", "stack": "amorphous La₂O₃ on amorphous HfO₂", "series": ["the O vacancy in a stack of amorphous La₂O₃ on amorphous HfO₂, by its depth at interface 1, amorphous La₂O₃ under amorphous HfO₂"], "model": "The clean cell has 210 atoms and is 11.0 × 11.0 Å in the plane. It repeats 13 Å of amorphous La₂O₃ and 12 Å of amorphous HfO₂, with no vacuum. The periodic stack has 13 Å of amorphous La₂O₃ and 12 Å of amorphous HfO₂, with two abrupt interfaces and no hydrogen. Both glasses were melted and quenched together, with walls to keep their cations from mixing, on the learned potential NEP89, and then annealed on the learned potential PET-MAD, while a restraint kept the layers from polarising along the normal. This one was chosen from 8 that r²SCAN relaxed, by their energies, gaps, built-in fields and odd coordinations. r²SCAN aged it by keeping whichever of 280 local disturbances lowered it, and relaxed its atoms and its period at a fixed area. It is one model of many possible local structures.", "method": "Plane-wave PAW DFT in our DFT code, with waves that fade out about a cutoff of 510 eV and end at 561, the one k-point (¼, ¼, ¼) and 0.01 eV of Gaussian smearing. The meta-GGA r²SCAN and the screened hybrid HSE06 each relaxed all the atoms, at a fixed lattice. The learned potential PET-MAD, which knows no charge, relaxed 40 starts near this site and proposed 13 forms. Rough neutral single points, and then the relaxed states' orbitals, suggested which charges could be stable with the Fermi level between about -0.7 and 5.0 eV on HSE06's scale below. No charge past ±4 was tried, nor past ±2 in a cell that differs from the clean one only by an O atom or an added H. r²SCAN relaxed the likeliest forms, and some that were built by rule, with the charge +2, +1, 0, −1 or −2. In each charge that it held, it also relaxed any new form among the lowest two that another learned potential found from those forms and 32 or more distortions. That search had two rounds, whose starts and forms are counted together, repeats included. The second had more and other distortions, and handed up to twice as many forms to r²SCAN. HSE06 relaxed the lowest of them and further starts, with the charge +2, +1, 0, −1 or −2. Each charge's lowest state was then solved again, in every functional, with a free spin and a search for lower electronic states. A charge counts only if it stays at the defect. Its periodic images are removed by this study's own solution of Komsa and Pasquarello's model, with a Gaussian charge and a fitted dipole between layers of calculated permittivity, lined up at the far atoms. As a check, HSE06 relaxed each state again in a cell of twice the area, without that search. A layer's band edges are calculated apart, in the same functional on a k-mesh, and lined up by the potential at its inner atoms. They are the bulk material's, and lack a thin layer's confinement, though a monolayer's are those of the lone sheet. A crystal's have r²SCAN's shift from spin–orbit coupling, which nothing else has, and a glass's lie in the tails of its bands. No energy has vibrations or temperature.", "known_errors": "Against 10 measured levels of dangling bonds at Si and SiC under SiO₂, HSE06 was 0.58 eV off on average (28% of the gap). That failed our check, as it did no better between like cases than predicting no change. On Si its +1/0 levels were on average 0.31 eV too low (28%), and its 0/−1 levels 0.13 eV too high (12%). On SiC those of a C adatom over a second-layer C, which may not be the measured centre, were 2.01 eV too high (62%). Against 46 measured levels of main-group defects in bulk crystals, placed in the middle of such stacks' channels, HSE06 gave a value for 43, and was 0.13 eV off on average (7% of the gap). That missed our marks, but beat predicting no change between like cases. Against 24 measured levels of transition metals placed likewise, HSE06 was 0.18 eV off on average (13% of the gap). That passed our check. Against 9 measured levels in insulators, which are less surely assigned, HSE06 gave a value for 7, and was 0.54 eV off on average (8% of the insulator's calculated gap), mostly too low. That missed our marks, but beat predicting no change between like cases. Against 36 measured valence offsets at insulators, HSE06 was 0.73 eV off on average (36% of their size), mostly too low. That missed our marks, but beat predicting no change between like cases. HSE06's isotropic hyperfine couplings were a median of 22% from 9 measured ones. That missed our marks, but beat predicting no change between like cases. A 4×4 k-mesh moved r²SCAN's formation energies of seven defects by up to 0.03 eV (about 1%) in a stack on Si that is 12 Å wide, and a Si vacancy's by 0.18 eV (about 5%) in one of 11 Å. The search for forms had one round unless the method says two, and it can miss a lower one, above all in a glass. After one round, a harder search put some charge over 0.1 eV lower in r²SCAN in 18 of 70 random defects, by 0.55 eV on average (19% of those formation energies) and up to 1.3. After two, a third round did so in 8 of 50 others, by 0.47 eV on average (23% of those formation energies) and up to 1.0. A state with fewer than two unpaired electrons had our DFT code's light search for lower electronic states, and its standard one lowered none of 180 such states. In 139 defects, VASP's r²SCAN levels on the same structures differed by 0.02 eV on average (0.8% of the first layer's HSE06 gap).", "notes": ["No vacancy was annealed. An ionic glass can close up around an ionised one, so charge +2 may reach lower forms, which would raise its levels. In two bulk cells of amorphous IGZO, anneals gained 0.5 to 0.9 eV, though much of that may have been the glass's own ageing.", "A level within about 1 eV of an edge of amorphous La₂O₃ may be that of a carrier which the glass traps by itself, beside the defect.", "In the cell of twice the area, the stack rearranged far from the defect in charge +2, so that gives no check."], "conventions": "Edges, levels and orbitals count from each functional's own valence edge of amorphous La₂O₃, where that layer comes nearest to the defect. A formation energy has the Fermi level there, and exchanges atoms with O₂ molecules. Atoms keep their numbers in the clean stack. The near atoms' places count from the defect's centre, with z across the layers. Each is at its periodic image nearest that, so a bond may cross the cell's edge. An IAO charge is an atom's charge in our DFT code's intrinsic atomic orbitals. A distortion includes any shift of whole layers against each other, which so small a cell can exaggerate.", "the_site_in_the_clean_stack_in_HSE06": {"atoms": [{"atom": "O65", "bonds_angstrom": ["Hf 2.073", "La 2.401", "La 2.407", "La 2.528"], "bond_angles_degrees": [89.8, 106.3, 110.1, 110.6, 118.4, 119.5], "iao_charge": -0.72}], "distances_between_its_neighbours_angstrom": [3.39, 3.79, 3.85, 3.87, 3.95, 4.04]}, "band_edges_eV": {"HSE06": {"amorphous La₂O₃": {"valence": 0.0, "conduction": 4.72}, "amorphous HfO₂": {"valence": -0.68, "conduction": 4.87}}, "HISS": {"amorphous La₂O₃": {"valence": 0.0, "conduction": 5.35}, "amorphous HfO₂": {"valence": -0.84, "conduction": 5.51}}, "TASK": {"amorphous La₂O₃": {"valence": 0.0, "conduction": 4.85}, "amorphous HfO₂": {"valence": -0.67, "conduction": 4.64}}, "r²SCAN": {"amorphous La₂O₃": {"valence": 0.0, "conduction": 3.73}, "amorphous HfO₂": {"valence": -0.57, "conduction": 3.87}}}, "lowest held charges as the Fermi level rises through the gap of amorphous La₂O₃": {"HSE06": ["+2", "+1", "0", "−1", "−2"], "HISS": ["+2", "+1", "0", "−1", "−2"], "TASK": ["+2", "+1", "0", "−1", "−2"], "r²SCAN": ["+2", "+1", "0", "−1"]}, "charge_transition_levels": [{"charges": "+2/+1", "eV": {"HSE06": 3.34, "HISS": 3.81, "TASK": 3.05, "r²SCAN": 2.66}, "against amorphous La₂O₃": {"in the gap": ["HSE06", "HISS", "TASK", "r²SCAN"]}, "in_HSE06": {"both_charges_can_be_the_lowest": true, "note": "The two charges differ in their bonds, so the distortion and any relaxation energy include that rebonding, which may have a barrier.", "from the edges of amorphous La₂O₃, eV": {"over_valence": 3.34, "under_conduction": 1.39}, "from the edges of amorphous HfO₂, eV": {"over_valence": 4.02, "under_conduction": 1.53}, "at the fixed atoms of charge +2": {"vertical_level_eV": 4.62}, "at the fixed atoms of charge +1": {"vertical_level_eV": 2.02, "relaxation_energy_eV": 1.32}}}, {"charges": "+1/0", "eV": {"HSE06": 3.68, "HISS": 4.19, "TASK": 3.42, "r²SCAN": 3.06}, "against amorphous La₂O₃": {"in the gap": ["HSE06", "HISS", "TASK", "r²SCAN"]}, "in_HSE06": {"both_charges_can_be_the_lowest": true, "mass_weighted_distortion_angstrom_root_u": 4.3, "from the edges of amorphous La₂O₃, eV": {"over_valence": 3.68, "under_conduction": 1.05}, "from the edges of amorphous HfO₂, eV": {"over_valence": 4.36, "under_conduction": 1.19}, "at the fixed atoms of charge +1": {"vertical_level_eV": 4.54, "relaxation_energy_eV": 0.87}, "at the fixed atoms of charge 0": {"vertical_level_eV": 2.76, "relaxation_energy_eV": 0.91}, "eV in a cell of twice the area": 3.68}}, {"charges": "0/−1", "eV": {"HSE06": 4.29, "HISS": 4.88, "TASK": 3.56, "r²SCAN": 3.51}, "against amorphous La₂O₃": {"in the gap": ["HSE06", "HISS", "TASK", "r²SCAN"]}, "in_HSE06": {"both_charges_can_be_the_lowest": true, "mass_weighted_distortion_angstrom_root_u": 13.5, "note": "The two charges differ in their bonds, so the distortion and any relaxation energy include that rebonding, which may have a barrier.", "from the edges of amorphous La₂O₃, eV": {"over_valence": 4.29, "under_conduction": 0.44}, "from the edges of amorphous HfO₂, eV": {"over_valence": 4.97, "under_conduction": 0.58}, "at the fixed atoms of charge 0": {"vertical_level_eV": 4.98}, "at the fixed atoms of charge −1": {"vertical_level_eV": 3.5, "relaxation_energy_eV": 0.79}, "eV in a cell of twice the area": 4.34}}, {"charges": "−1/−2", "eV": {"HSE06": 4.56, "HISS": 5.16, "TASK": 4.22, "r²SCAN": 3.85}, "against amorphous La₂O₃": {"in the gap": ["HSE06", "HISS", "TASK"], "over the conduction edge": ["r²SCAN"]}, "in_HSE06": {"both_charges_can_be_the_lowest": true, "mass_weighted_distortion_angstrom_root_u": 3.4, "from the edges of amorphous La₂O₃, eV": {"over_valence": 4.56, "under_conduction": 0.16}, "from the edges of amorphous HfO₂, eV": {"over_valence": 5.24, "under_conduction": 0.31}, "at the fixed atoms of charge −1": {"vertical_level_eV": 5.02}, "at the fixed atoms of charge −2": {"vertical_level_eV": 3.93, "relaxation_energy_eV": 0.63}, "eV in a cell of twice the area": 4.62}}], "U = E(q+1) + E(q−1) − 2E(q), in eV, by q": {"+1": {"HSE06": 0.34, "HISS": 0.39, "TASK": 0.37, "r²SCAN": 0.41}, "0": {"HISS": 0.69, "TASK": 0.14, "r²SCAN": 0.45}, "−1": {"HSE06": 0.27, "HISS": 0.28, "TASK": 0.66, "r²SCAN": 0.34}}, "charge_states": [{"charge": "+2", "in_HSE06": {"net_spin_moment_mu_B": 0, "atoms": [{"atom": "Hf128", "bonds_angstrom": {"O147": 1.989, "O137": 2.003, "O158": 2.012, "O210": 2.14, "O135": 2.198, "O140": 2.317}, "iao_charge": 1.51, "iao_charge_in_the_clean_stack": 1.55}, {"atom": "La30", "bonds_angstrom": {"O39": 2.246, "O43": 2.332, "O40": 2.388, "O58": 2.457, "O166": 2.528, "O158": 2.663}, "iao_charge": 1.03, "iao_charge_in_the_clean_stack": 1.07}, {"atom": "La32", "bonds_angstrom": {"O87": 2.332, "O156": 2.352, "O166": 2.361, "O149": 2.436, "O147": 2.516, "O151": 2.804, "O206": 2.964}, "iao_charge": 1.08, "iao_charge_in_the_clean_stack": 1.08}, {"atom": "La26", "bonds_angstrom": {"O40": 2.369, "O62": 2.397, "O81": 2.408, "O47": 2.555, "O75": 2.603, "O190": 2.698, "O135": 2.762, "O64": 2.819}, "iao_charge": 1.12, "iao_charge_in_the_clean_stack": 1.14}, {"atom": "La2", "bonds_angstrom": {"O68": 2.256, "O47": 2.309, "O51": 2.323, "O79": 2.448, "O75": 2.47}, "iao_charge": 1.04, "iao_charge_in_the_clean_stack": 1.05}, {"atom": "O40", "bonds_angstrom": {"La26": 2.369, "La30": 2.388, "La29": 2.391, "La4": 2.726}, "bond_angles_degrees": [87.7, 96.7, 98.5, 112.8, 124.0, 137.8], "iao_charge": -0.72, "iao_charge_in_the_clean_stack": -0.74}, {"atom": "La13", "bonds_angstrom": {"O204": 2.286, "O37": 2.398, "O69": 2.455, "O76": 2.459, "O38": 2.535, "O44": 2.747}, "iao_charge": 1.1, "iao_charge_in_the_clean_stack": 1.11}, {"atom": "O41", "bonds_angstrom": {"La25": 2.386, "La6": 2.49, "La31": 2.512, "La27": 2.632}, "bond_angles_degrees": [86.9, 99.7, 101.1, 106.6, 112.4, 146.5], "iao_charge": -0.76, "iao_charge_in_the_clean_stack": -0.76}], "distances_across_the_defect_angstrom": {"La30–La32": 3.45, "Hf128–La32": 4.0, "Hf128–La30": 4.06, "La32–La26": 4.3, "Hf128–La26": 4.37, "La30–La26": 4.44}, "new_bonds_angstrom": {"La3–O81": 3.05, "La26–O47": 2.56, "La26–O64": 2.82, "La27–O41": 2.63, "La27–O50": 2.86, "La32–O147": 2.52, "Hf128–O140": 2.32}, "broken_bonds_angstrom": {"La2–O40": 3.7, "La13–O41": 4.01, "La14–O47": 4.08, "La18–O37": 3.46, "La28–O64": 3.29, "Hf103–O147": 3.02}, "largest_move_of_a_host_atom_angstrom": {"within 5 Å": 0.9, "beyond": 0.86}, "localised_orbitals": [{"eV": 4.41, "spin": "both", "filling": 0.0, "share_on_the_near_atoms": 0.76, "largest_shares": {"La32": 0.18, "La30": 0.15, "Hf128": 0.09, "O158": 0.07}}], "included_correction_for_periodic_images_eV": 0.1, "near_atoms_angstrom": {"O147": [0.29, 0.55, 2.05], "O40": [0.52, -0.44, -2.16], "Hf128": [0.09, -1.42, 1.85], "O158": [-1.56, -1.63, 0.72], "La30": [-1.79, -0.29, -1.57], "La32": [-0.76, 2.26, 0.53], "O135": [2.11, -0.94, 1.13], "La26": [2.6, 0.29, -1.3], "O166": [-1.04, 2.11, -1.81], "O81": [1.95, 2.61, -1.21], "Hf107": [2.35, 0.81, 2.46], "O206": [-2.58, 0.69, 2.28], "O58": [-3.75, -0.36, -0.09], "O39": [-1.73, -2.39, -2.37], "O190": [3.32, 1.66, 0.92], "O151": [1.43, 2.82, 2.18], "La29": [0.56, -2.72, -2.86], "O137": [0.65, -3.31, 2.17], "O210": [-1.26, -1.91, 3.44], "La4": [0.11, 1.67, -3.84], "O87": [-2.92, 3.03, 0.11], "O156": [0.45, 4.22, 0.09], "O140": [1.15, -1.4, 3.91], "O149": [-1.49, 3.41, 2.55], "O43": [-3.38, 0.63, -3.01], "O62": [4.56, -0.53, -0.19], "O47": [2.59, 1.34, -3.63], "O75": [3.69, -1.48, -2.85], "O64": [5.06, 1.59, -1.73], "O51": [-2.17, -5.08], "O69": [-2.05, 2.84, -4.56], "La2": [2.9, -0.51, -4.98], "O37": [0.66, 3.89, -4.25], "O38": [-0.67, -4.1, -4.48], "O79": [2.1, 0.75, -6.92], "La13": [-1.02, 4.73, -5.74], "O68": [4.79, -0.75, -6.19], "O76": [0.33, 3.45, -7.34], "O204": [-3.04, -5.19, -5.79], "O44": [0.12, -4.31, -7.28], "La31": [-4.19, 2.54, -8.74], "La6": [0.18, 4.29, -9.6], "O41": [-2.29, 4.0, -9.48], "La25": [-3.0, -4.74, -9.16], "La27": [-2.76, 3.14, -11.92]}}}, {"charge": "+1", "formation_energy_eV": {"HSE06": 2.73, "HISS": 2.52, "r²SCAN": 3.64}, "in_HSE06": {"net_spin_moment_mu_B": 1, "atoms": [{"atom": "Hf128", "bonds_angstrom": {"O147": 1.968, "O137": 2.011, "O158": 2.066, "O135": 2.175, "O210": 2.206, "O140": 2.543}, "iao_charge": 1.41, "iao_charge_in_the_clean_stack": 1.55}, {"atom": "La30", "bonds_angstrom": {"O39": 2.251, "O43": 2.357, "O40": 2.428, "O58": 2.495, "O166": 2.612, "O158": 2.713}, "iao_charge": 0.94, "iao_charge_in_the_clean_stack": 1.07}, {"atom": "La32", "bonds_angstrom": {"O87": 2.326, "O156": 2.367, "O166": 2.376, "O149": 2.449, "O151": 2.728, "O206": 2.956, "O147": 2.957}, "iao_charge": 0.97, "iao_charge_in_the_clean_stack": 1.08}, {"atom": "La26", "bonds_angstrom": {"O81": 2.361, "O40": 2.362, "O62": 2.419, "O47": 2.561, "O75": 2.68, "O135": 2.684, "O190": 2.818}, "iao_charge": 1.08, "iao_charge_in_the_clean_stack": 1.14}, {"atom": "La2", "bonds_angstrom": {"O68": 2.266, "O47": 2.311, "O51": 2.33, "O75": 2.444, "O79": 2.467}, "iao_charge": 1.04, "iao_charge_in_the_clean_stack": 1.05}, {"atom": "O40", "bonds_angstrom": {"La26": 2.362, "La29": 2.377, "La30": 2.428, "La4": 2.584}, "bond_angles_degrees": [90.6, 97.7, 100.1, 112.8, 122.7, 133.5], "iao_charge": -0.7, "iao_charge_in_the_clean_stack": -0.74}, {"atom": "La13", "bonds_angstrom": {"O204": 2.288, "O37": 2.383, "O69": 2.455, "O76": 2.462, "O38": 2.532, "O44": 2.757}, "iao_charge": 1.09, "iao_charge_in_the_clean_stack": 1.11}, {"atom": "O41", "bonds_angstrom": {"La25": 2.384, "La6": 2.497, "La31": 2.519, "La27": 2.631}, "bond_angles_degrees": [87.2, 99.4, 100.5, 106.3, 112.5, 147.5], "iao_charge": -0.77, "iao_charge_in_the_clean_stack": -0.76}], "distances_across_the_defect_angstrom": {"La30–La32": 3.43, "Hf128–La30": 3.87, "Hf128–La32": 3.89, "Hf128–La26": 4.15, "La32–La26": 4.16, "La30–La26": 4.2}, "new_bonds_angstrom": {"La3–O81": 3.08, "La26–O47": 2.56, "La27–O41": 2.63}, "broken_bonds_angstrom": {"La2–O40": 3.42, "La13–O41": 4.0, "La14–O47": 4.13, "La18–O37": 3.47}, "largest_move_of_a_host_atom_angstrom": {"within 5 Å": 0.96, "beyond": 0.86}, "hirshfeld_spins": {"Hf128": 0.26, "La32": 0.21, "La30": 0.19, "La26": 0.11}, "hyperfine_couplings_MHz": [{"atom": "La32", "isotope": "La-139", "isotropic": 323.9, "principal_values": [291.5, 295.6, 384.5]}, {"atom": "La30", "isotope": "La-139", "isotropic": 176.8, "principal_values": [151.8, 154.8, 223.9]}, {"atom": "Hf128", "isotope": "Hf-177", "isotropic": 135.4, "principal_values": [124.7, 128.0, 153.6]}, {"atom": "La26", "isotope": "La-139", "isotropic": 63.4, "principal_values": [56.9, 59.0, 74.3]}], "localised_orbitals": [{"eV": 2.42, "spin": "up", "filling": 1.0, "share_on_the_near_atoms": 0.9, "largest_shares": {"Hf128": 0.22, "La32": 0.18, "La30": 0.14, "O135": 0.08}}, {"eV": 4.32, "spin": "down", "filling": 0.0, "share_on_the_near_atoms": 0.82, "largest_shares": {"Hf128": 0.18, "La32": 0.16, "La30": 0.12, "La26": 0.08}}, {"eV": 4.94, "spin": "up", "filling": 0.0, "share_on_the_near_atoms": 0.53, "largest_shares": {"La32": 0.15, "La30": 0.07, "Hf107": 0.06, "La26": 0.06}}], "included_correction_for_periodic_images_eV": 0.03, "near_atoms_angstrom": {"Hf128": [0.06, -1.36, 1.75], "La30": [-1.73, -0.34, -1.53], "La32": [-0.77, 2.24, 0.52], "O135": [2.09, -0.85, 1.16], "O40": [0.51, -0.46, -2.45], "O158": [-1.71, -1.78, 0.76], "O147": [0.26, 0.4, 2.6], "La26": [2.42, 0.25, -1.26], "O166": [-1.0, 2.15, -1.84], "O81": [1.98, 2.57, -1.17], "O206": [-2.58, 0.68, 2.27], "Hf107": [2.39, 0.83, 2.55], "O151": [1.36, 2.73, 2.15], "O58": [-3.78, -0.34, -0.11], "O39": [-1.73, -2.43, -2.35], "O190": [3.35, 1.68], "O137": [0.57, -3.27, 2.12], "La29": [0.54, -2.8, -2.92], "O210": [-1.21, -1.82, 3.49], "O87": [-2.92, 3.03, 0.11], "La4": [0.07, 1.63, -3.9], "O156": [0.47, 4.2, 0.1], "O140": [1.2, -1.59, 4.01], "O149": [-1.5, 3.4, 2.55], "O43": [-3.3, 0.58, -3.03], "O62": [4.5, -0.45, -0.24], "O47": [2.66, 1.34, -3.57], "O75": [3.67, -1.51, -2.85], "La2": [2.86, -0.52, -4.94], "O51": [-2.21, -5.14], "O69": [-2.06, 2.79, -4.61], "O37": [0.62, 3.87, -4.26], "O38": [-0.7, -4.1, -4.52], "O79": [2.07, 0.75, -6.9], "La13": [-1.04, 4.71, -5.75], "O68": [4.75, -0.78, -6.17], "O76": [0.33, 3.44, -7.35], "O204": [-3.05, -5.21, -5.82], "O44": [0.11, -4.35, -7.32], "La31": [-4.21, 2.53, -8.75], "La6": [0.18, 4.3, -9.61], "O41": [-2.29, 3.99, -9.48], "La25": [-2.99, -4.76, -9.15], "La27": [-2.74, 3.15, -11.93]}}, "change of HSE06's formation energy in a cell of twice the area, eV": -0.03}, {"charge": "0", "formation_energy_eV": {"HSE06": 6.41, "HISS": 6.72, "r²SCAN": 6.7}, "in_HSE06": {"net_spin_moment_mu_B": 0, "atoms": [{"atom": "Hf128", "bonds_angstrom": {"O147": 1.955, "O137": 2.043, "O158": 2.108, "O135": 2.163, "O210": 2.36, "O140": 2.763}, "iao_charge": 1.32, "iao_charge_in_the_clean_stack": 1.55}, {"atom": "La30", "bonds_angstrom": {"O39": 2.238, "O43": 2.412, "O40": 2.476, "O58": 2.512, "O158": 2.745, "O166": 2.746}, "iao_charge": 0.89, "iao_charge_in_the_clean_stack": 1.07}, {"atom": "La32", "bonds_angstrom": {"O87": 2.353, "O156": 2.371, "O166": 2.378, "O149": 2.485, "O151": 2.742, "O206": 3.01, "O147": 3.051}, "iao_charge": 0.91, "iao_charge_in_the_clean_stack": 1.08}, {"atom": "La26", "bonds_angstrom": {"O81": 2.33, "O40": 2.397, "O62": 2.46, "O135": 2.617, "O47": 2.746, "O75": 2.769, "O190": 2.872}, "iao_charge_in_the_clean_stack": 1.14}, {"atom": "La13", "bonds_angstrom": {"O204": 2.291, "O37": 2.366, "O69": 2.441, "O76": 2.474, "O38": 2.541, "O44": 2.72}, "iao_charge": 1.07, "iao_charge_in_the_clean_stack": 1.11}, {"atom": "O41", "bonds_angstrom": {"La25": 2.382, "La6": 2.505, "La31": 2.524, "La27": 2.645}, "bond_angles_degrees": [87.0, 98.9, 100.1, 106.3, 112.8, 148.3], "iao_charge": -0.77, "iao_charge_in_the_clean_stack": -0.76}, {"atom": "La14", "bonds_angstrom": {"O181": 2.292, "O57": 2.365, "O79": 2.368, "O76": 2.416, "O197": 2.463}, "iao_charge": 1.1, "iao_charge_in_the_clean_stack": 1.14}, {"atom": "O47", "bonds_angstrom": {"La2": 2.299, "La21": 2.358, "La4": 2.629, "La26": 2.746}, "bond_angles_degrees": [90.8, 91.7, 94.9, 98.1, 120.0, 143.7], "iao_charge": -0.75, "iao_charge_in_the_clean_stack": -0.78}], "distances_across_the_defect_angstrom": {"La30–La32": 3.43, "Hf128–La30": 3.72, "Hf128–La32": 3.81, "Hf128–La26": 3.86, "La32–La26": 4.02, "La30–La26": 4.05}, "new_bonds_angstrom": {"La26–O47": 2.75, "La27–O41": 2.64}, "broken_bonds_angstrom": {"La13–O41": 3.95, "La14–O47": 4.02, "La18–O37": 3.4}, "largest_move_of_a_host_atom_angstrom": {"within 5 Å": 0.87, "beyond": 0.84}, "localised_orbitals": [{"eV": 3.06, "spin": "both", "filling": 1.0, "share_on_the_near_atoms": 0.89, "largest_shares": {"Hf128": 0.27, "La32": 0.15, "La30": 0.14, "La26": 0.11}}, {"eV": 4.89, "spin": "both", "filling": 0.0, "share_on_the_near_atoms": 0.55, "largest_shares": {"Hf128": 0.12, "La26": 0.08, "La32": 0.06, "La29": 0.06}}], "included_correction_for_periodic_images_eV": 0.0, "near_atoms_angstrom": {"Hf128": [0.08, -1.29, 1.61], "La30": [-1.71, -0.36, -1.52], "La32": [-0.75, 2.25, 0.48], "La26": [2.29, 0.21, -1.19], "O135": [2.16, -0.86, 1.2], "O147": [0.29, 0.36, 2.64], "O158": [-1.78, -1.85, 0.78], "O40": [0.5, -0.43, -2.65], "O166": [-0.97, 2.26, -1.89], "O81": [2.0, 2.52, -1.14], "O206": [-2.58, 0.66, 2.27], "Hf107": [2.41, 0.83, 2.58], "O151": [1.36, 2.73, 2.17], "O39": [-1.72, -2.45, -2.35], "O58": [-3.79, -0.33, -0.12], "O137": [0.54, -3.22, 2.08], "O190": [3.37, 1.69, 1.03], "O210": [-1.19, -1.79, 3.53], "O87": [-2.94, 3.02, 0.09], "O156": [0.51, 4.22, 0.08], "La4": [0.06, 1.65, -3.94], "O149": [-1.5, 3.4, 2.56], "O62": [4.48, -0.41, -0.27], "O43": [-3.3, 0.62, -3.05], "O140": [1.23, -1.61, 4.1], "O47": [2.66, 1.4, -3.63], "O75": [3.64, -1.53, -2.86], "La2": [2.82, -0.51, -4.9], "La21": [3.9, 3.15, -2.67], "O69": [-2.08, 2.8, -4.67], "O37": [3.92, -4.29], "O38": [-0.71, -4.1, -4.53], "O79": [2.04, 0.75, -6.9], "La13": [-1.06, 4.72, -5.77], "O76": [0.34, 3.42, -7.36], "La14": [2.71, 2.98, -7.33], "O204": [-3.07, -5.18, -5.84], "O44": [0.09, -4.38, -7.34], "O181": [3.52, 4.98, -6.58], "O197": [4.28, 1.87, -8.87], "La31": [-4.23, 2.53, -8.75], "O41": [-2.29, 3.99, -9.45], "La6": [0.19, 4.31, -9.59], "O57": [2.58, 4.19, -9.36], "La25": [-2.99, -4.76, -9.11], "La27": [-2.73, 3.14, -11.92]}}, "change of HSE06's formation energy in a cell of twice the area, eV": -0.03}, {"charge": "−1", "formation_energy_eV": {"HSE06": 10.69, "HISS": 11.6, "r²SCAN": 10.21}, "in_HSE06": {"net_spin_moment_mu_B": 1, "atoms": [{"atom": "Hf128", "bonds_angstrom": {"O147": 1.976, "O137": 2.064, "O158": 2.083, "O135": 2.156, "O210": 2.591}, "iao_charge": 1.25, "iao_charge_in_the_clean_stack": 1.55}, {"atom": "La30", "bonds_angstrom": {"O39": 2.208, "O43": 2.406, "O58": 2.511, "O40": 2.621, "O158": 2.788, "O166": 2.909, "La32": 3.355}, "iao_charge": 0.83, "iao_charge_in_the_clean_stack": 1.07}, {"atom": "La32", "bonds_angstrom": {"O156": 2.339, "O87": 2.361, "O166": 2.383, "O149": 2.496, "O151": 2.728, "O206": 3.141, "La30": 3.355}, "iao_charge": 0.86, "iao_charge_in_the_clean_stack": 1.08}, {"atom": "La26", "bonds_angstrom": {"O81": 2.377, "O40": 2.431, "O62": 2.479, "O135": 2.481, "O75": 2.653, "O190": 2.838}, "iao_charge": 0.83, "iao_charge_in_the_clean_stack": 1.14}], "distances_across_the_defect_angstrom": {"La30–La32": 3.36, "Hf128–La26": 3.58, "Hf128–La30": 3.6, "Hf128–La32": 3.91, "La30–La26": 3.97, "La32–La26": 4.06}, "largest_move_of_a_host_atom_angstrom": {"within 5 Å": 0.27, "beyond": 0.17}, "hirshfeld_spins": {"Hf128": 0.21, "La26": 0.17, "La29": 0.14, "La30": 0.12}, "hyperfine_couplings_MHz": [{"atom": "La32", "isotope": "La-139", "isotropic": 219.2, "principal_values": [208.5, 210.3, 238.7]}, {"atom": "La29", "isotope": "La-139", "isotropic": 87.5, "principal_values": [68.1, 73.1, 121.4]}, {"atom": "Hf128", "isotope": "Hf-177", "isotropic": 52.2, "principal_values": [43.7, 44.6, 68.4]}, {"atom": "La26", "isotope": "La-139", "isotropic": 26.4, "principal_values": [10.2, 17.3, 51.6]}], "localised_orbitals": [{"eV": 2.77, "spin": "up", "filling": 1.0, "share_on_the_near_atoms": 0.85, "largest_shares": {"Hf128": 0.3, "La26": 0.15, "La30": 0.13, "La32": 0.1}}, {"eV": 3.16, "spin": "down", "filling": 1.0, "share_on_the_near_atoms": 0.89, "largest_shares": {"Hf128": 0.3, "La30": 0.15, "La26": 0.15, "La32": 0.13}}, {"eV": 3.8, "spin": "up", "filling": 1.0, "share_on_the_near_atoms": 0.77, "largest_shares": {"Hf128": 0.18, "La32": 0.14, "La26": 0.13, "La30": 0.1}}, {"eV": 4.96, "spin": "down", "filling": 0.0, "share_on_the_near_atoms": 0.52, "largest_shares": {"Hf128": 0.11, "La26": 0.1, "La32": 0.06, "La29": 0.06}}], "included_correction_for_periodic_images_eV": 0.03, "near_atoms_angstrom": {"Hf128": [0.15, -1.29, 1.43], "La30": [-1.65, -0.25, -1.52], "La32": [-0.74, 2.37, 0.38], "La26": [2.28, 0.1, -1.09], "O158": [-1.76, -1.82, 0.79], "O147": [0.34, 0.26, 2.63], "O135": [2.24, -0.84, 1.2], "O40": [-0.18, -2.84], "O166": [-0.95, 2.53, -1.99], "O81": [2.08, 2.46], "O206": [-2.57, 0.67, 2.28], "Hf107": [2.41, 0.83, 2.54], "O151": [1.35, 2.73, 2.09], "O39": [-1.79, -2.3, -2.32], "O58": [-3.74, -0.29, -0.13], "O137": [0.55, -3.22, 2.03], "O190": [3.38, 1.7], "O210": [-1.19, -1.82, 3.58], "O87": [-2.99, 3.01, 0.05], "O156": [0.57, 4.25, -0.05], "O149": [-1.5, 3.39, 2.52], "O43": [-3.26, 0.72, -3.02], "O62": [4.55, -0.43, -0.26], "O75": [3.61, -1.35, -2.87]}}, "change of HSE06's formation energy in a cell of twice the area, eV": 0.02}, {"charge": "−2", "formation_energy_eV": {"HSE06": 15.25, "HISS": 16.76, "r²SCAN": 14.06}, "in_HSE06": {"net_spin_moment_mu_B": 0, "atoms": [{"atom": "Hf128", "bonds_angstrom": {"O147": 2.014, "O158": 2.074, "O137": 2.085, "O135": 2.149, "O210": 2.801}, "iao_charge": 1.2, "iao_charge_in_the_clean_stack": 1.55}, {"atom": "La30", "bonds_angstrom": {"O39": 2.23, "O43": 2.459, "O58": 2.52, "O40": 2.689, "O158": 2.779, "O166": 2.92, "La32": 3.32}, "iao_charge": 0.76, "iao_charge_in_the_clean_stack": 1.07}, {"atom": "La32", "bonds_angstrom": {"O156": 2.335, "O87": 2.381, "O166": 2.4, "O149": 2.5, "O151": 2.726, "O206": 3.143, "La30": 3.32}, "iao_charge": 0.81, "iao_charge_in_the_clean_stack": 1.08}, {"atom": "La26", "bonds_angstrom": {"O40": 2.429, "O81": 2.449, "O135": 2.478, "O62": 2.513, "O75": 2.672, "O190": 2.86}, "iao_charge": 0.72, "iao_charge_in_the_clean_stack": 1.14}], "distances_across_the_defect_angstrom": {"La30–La32": 3.32, "Hf128–La26": 3.45, "Hf128–La30": 3.46, "La30–La26": 3.9, "Hf128–La32": 3.9, "La32–La26": 4.08}, "largest_move_of_a_host_atom_angstrom": {"within 5 Å": 0.43, "beyond": 0.24}, "localised_orbitals": [{"eV": 3.19, "spin": "both", "filling": 1.0, "share_on_the_near_atoms": 0.89, "largest_shares": {"Hf128": 0.3, "La26": 0.16, "La30": 0.15, "La32": 0.12}}, {"eV": 4.16, "spin": "both", "filling": 1.0, "share_on_the_near_atoms": 0.82, "largest_shares": {"Hf128": 0.2, "La26": 0.13, "La30": 0.1, "La32": 0.1}}], "included_correction_for_periodic_images_eV": 0.12, "near_atoms_angstrom": {"Hf128": [0.2, -1.29, 1.27], "La30": [-1.59, -0.23, -1.49], "La32": [-0.76, 2.39, 0.37], "La26": [2.27, 0.09, -1.11], "O158": [-1.74, -1.82, 0.79], "O147": [0.36, 0.2, 2.62], "O135": [2.3, -0.84, 1.18], "O40": [0.67, -0.14, -2.93], "O166": [-0.95, 2.57, -2.01], "O206": [-2.57, 0.68, 2.29], "O81": [2.08, 2.52, -1.34], "Hf107": [2.38, 0.83, 2.49], "O151": [1.34, 2.73, 2.08], "O58": [-3.71, -0.3, -0.12], "O39": [-1.8, -2.28, -2.35], "O137": [0.55, -3.2, 2.03], "O190": [3.39, 1.73, 0.95], "O210": [-1.2, -1.83, 3.63], "O87": [-3.03, 3.02, 0.04], "O156": [0.56, 4.26, -0.05], "O149": [-1.51, 3.4, 2.53], "O43": [-3.24, 0.72, -3.05], "O62": [4.59, -0.41, -0.28], "O75": [3.65, -1.35, -2.89]}}, "change of HSE06's formation energy in a cell of twice the area, eV": 0.08}], "to_add_to_HSE06's_formation_energies_eV": {"with O from amorphous La₂O₃ that is in equilibrium with the element La": -5.65}, "agreement_of_the_functionals": {"formation_energies_of_one_sign": "4 of 5"}, "run_times": ["r²SCAN relaxation in our DFT code (210 atoms): 86 s on 16 vCPUs (AMD EPYC).", "search of the defect's forms with the learned potential PET-MAD, 2 runs (209 atoms): 132 to 161 s each on 16 vCPUs (Intel Xeon).", "r²SCAN single point with a search for lower states in our DFT code (210 atoms): 409 s on 16 vCPUs (AMD EPYC).", "r²SCAN rough single points on the proposed forms in our DFT code, 4 runs (209 atoms): 80 to 562 s each on 16 vCPUs (AMD EPYC, AMD EPYC 9755, Intel Xeon, Intel Xeon 6975P-C).", "r²SCAN relaxation in our DFT code, 24 runs (209 to 210 atoms): 14 to 33 s each on one H100.", "relaxations with a learned potential, and not DFT, 10 runs (209 atoms): 7 to 18 s each on one shared H100.", "r²SCAN single point with a search for lower states in our DFT code, 5 runs (209 atoms): 17 to 62 s each on one H100.", "HSE06 relaxation in our DFT code, 2 runs (210 to 420 atoms): 26 to 34 s each on one H200.", "HSE06 single point with a search for lower states in our DFT code (210 atoms): 53 s on one H200.", "HSE06 relaxation in our DFT code, 10 runs (209 to 419 atoms): 23 to 155 s each on one H100.", "HSE06 single point with a search for lower states in our DFT code, 13 runs (209 atoms): 46 to 364 s each on one H100.", "HISS single point with a search for lower states in our DFT code, 5 runs (209 atoms): 63 to 203 s each on one H100.", "HISS single point with a search for lower states in our DFT code (210 atoms): 81 s on one H200.", "TASK single point with a search for lower states in our DFT code, 5 runs (209 atoms): 18 to 68 s each on one H100.", "TASK single point with a search for lower states in our DFT code (210 atoms): 364 s on 16 vCPUs (AMD EPYC)."]}